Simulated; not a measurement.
{"formula": "CaFeSi2O6", "space_group": "C2/c", "property": "the electronic and static permittivities, Born charges and optical vibrations at Γ", "method": {"name": "the dielectric response, starting from the crystal as relaxed in B3LYP", "program": "our DFT code", "run_in": "B3LYP", "as_run": ["Our DFT code calculated the response to a field and the vibrations at Γ by perturbation theory in B3LYP, for the relaxed crystal, in its magnetic order and averaged over that order's domains. The force constants come from a coarser k-mesh than usual, on which soft polar vibrations come out too soft."], "by_quantity": ["birefringence: B3LYP, of the electrons alone, at long wavelengths; in size", "refractive index: B3LYP, of the electrons alone, at long wavelengths"], "in_general": "Perturbation theory gives the electronic permittivity and, except in most magnets, the Born charges. Where it can't take the ground state's functional, another stands in. Harmonic vibrations give the ions' part. Against measurements, r²SCAN's electronic permittivity was typically 5% off (HSE06's 2%), at worst 31% high or 66% low, and the top frequency 3%. Across 120 crystals, r²SCAN's static permittivity was typically 4% off below 20, and 21% above. Our DFT code gives the electrons' response and force constants. A repeat uses VASP. Our own scripts take slopes where runs give only forces or Berry phases, impose symmetry and sum rules, find the modes, and apply Gonze and Lee's formulas."}, "notes": ["Our DFT code calculated the response to a field and the vibrations at Γ by perturbation theory in B3LYP, for the relaxed crystal, in its magnetic order and averaged over that order's domains. The force constants come from a coarser k-mesh than usual, on which soft polar vibrations come out too soft."], "values": {"electronic_permittivity": 2.98, "static_permittivity": 9.2, "refractive_index": 1.727, "birefringence": 0.028, "lowest_optical_vibration_at_Γ_in_cm⁻¹": 104, "highest_vibration_at_Γ_without_the_longitudinal_shift_in_cm⁻¹": 1036, "highest_vibration_at_Γ_with_the_longitudinal_shift_in_cm⁻¹": 1114}, "structure": {"cell": {"a": 9.965, "b": 9.134, "c": 5.328, "beta": 105.64}, "sites": [["Ca", "4e", 0, 0.2055, 0.25], ["Fe", "4e", 0, 0.5943, 0.25], ["Si", "8f", 0.2117, 0.0911, 0.7611], ["O", "8f", 0.1207, 0.4097, 0.1546], ["O", "8f", 0.1352, 0.2437, 0.6782], ["O", "8f", 0.1517, 0.0135, -0.0068]], "relaxed_in": "B3LYP", "starting_structure": "a measured one from the Crystallography Open Database"}, "notes_on_the_results": {"notes": ["Electronic permittivity ε∞, with the ions held: 2.97 along b, and from 2.94 to 3.04 in the plane of a and c, with a mean of 2.98. Well below the gap and above the vibrations, the mean gives a refractive index of 1.727, and the birefringence is 0.028.", "Born charges in e, as means over directions: Ca +2.45, Fe +2.34, Si +3.30 (principal values +3.02, +3.30 and +3.59), O1 −1.88 (principal values −2.37, −1.71 and −1.58), O2 −1.89 (principal values −2.64, −1.68 and −1.35), O3 −1.92 (principal values −2.89, −1.51 and −1.37).", "Static permittivity, with the ions free and the cell held: 8.72 along b, and from 7.81 to 10.9 in the plane of a and c, with a mean of 9.16. Of the 6.17 that the ions add to the mean, 0.90 comes from the vibration at 201 cm⁻¹ (kinetic energy 48% Fe and 46% O), 0.74 from that at 288 cm⁻¹ (44% Ca, 38% O and 11% Si) and 0.66 from that at 178 cm⁻¹ (49% O, 37% Fe and 12% Si). The lowest vibration that adds 0.1 or more is at 117 cm⁻¹ (54% O, 28% Ca and 10% Si), and adds 0.57. The polar vibrations' mean frequency, weighted by what each adds and taken over inverse squares, is 207 cm⁻¹.", "Optical vibrations at Γ, without the longitudinal shift, run from 104 to 1036 cm⁻¹, and number 57. The lowest one's kinetic energy is 69% Ca, 12% O and 11% Si, and the highest one's 57% O and 43% Si. With the field that a long polar wave brings, the highest frequency in any direction is 1114 cm⁻¹, and that vibration's kinetic energy is 52% O and 48% Si."]}, "run_times": {"this_calculation": ["Our DFT code, B3LYP DFPT Γ-point phonons with their ground state (40 atoms, 12 k-points, spin-polarised): 8.4 h on 32 vCPUs (AMD EPYC).", "Our DFT code, B3LYP single point (40 atoms, 24 k-points, spin-polarised): 82 min on 16 vCPUs (AMD EPYC).", "Our DFT code, B3LYP DFPT permittivity and Born charges with their ground state (40 atoms, 24 k-points, spin-polarised): 65 min on 32 vCPUs (AMD EPYC).", "Together these used 326 vCPU-hours."]}}